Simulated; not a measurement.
{"formula": "La3SbO3", "space_group": "C2/m", "property": "Bader charges", "method": {"name": "r²SCAN, with Bader's analysis of the density", "program": "our DFT code", "known_error": "In our tests on over 100 crystals, our DFT code's and VASP's mean charges of an element differed by 0.01 e in the median, and by about 0.3 e at most, in perchlorates, where our DFT code's match a calculation with all the electrons."}, "notes": ["Sites are numbered by element in the order of the structure's list, and are given only where an element's atoms differ by 0.05 e or more.", "A Bader charge is not an oxidation state: in a salt it's usually smaller, and in an alloy it also counts how the atoms share the space.", "Our own script averages the atoms' charges, and gives any maximum of the density on a bond between two like atoms of a non-metal or metalloid to those atoms.", "The values leave out spin–orbit coupling."], "values": {"mean_charges_e": {"La": 1.95, "Sb": -1.66, "O": -1.4}, "charges_of_unlike_sites_e": {"O1": -1.4, "O2": -1.36, "O3": -1.42}, "mean_basin_volumes_Å3": {"La": 21.2, "Sb": 44.0, "O": 16.0}}, "structure": {"cell": {"a": 13.896, "b": 4.123, "c": 12.378, "beta": 118.66}, "sites": [["La", "4i", 0.1192, 0, 0.4443], ["La", "4i", 0.128, 0, 0.8989], ["La", "4i", 0.3463, 0, 0.7934], ["Sb", "4i", 0.377, 0, 0.3171], ["O", "4i", 0.0639, 0, 0.2022], ["O", "4i", 0.3105, 0, 0.5891], ["O", "4i", 0.3393, 0, 0.9883]], "relaxed_in": "r²SCAN", "starting_structure": "a measured one from the Crystallography Open Database"}, "ground_state": {"method": "r²SCAN", "program": "our DFT code", "energy_above_hull_meV_per_atom": 0, "magnetic_order": "none"}, "notes_on_the_results": {"notes": ["The remaining notes are on the crystal's structure and ground state.", "At its size, the gap in r²SCAN is typically 20 to 40% too narrow, by our tests, and can be under half the real one."]}, "run_times": {"this_property": ["Our DFT code, r²SCAN single point with Bader charges (14 atoms, 135 k-points): 6 s on 16 vCPUs (AMD EPYC)."]}}